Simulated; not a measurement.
{"formula": "Gd3Ni6Ga2", "space_group": "Im-3m", "property": "magnetic ground state among collinear orders", "method": {"name": "r²SCAN", "program": "dft", "known_error": "On compounds whose moments are Gd's in our tests, it told rightly whether a magnet has a net moment or is an antiferromagnet in 74 of 88, and gave a net moment to 14 of the 68 antiferromagnets. Its competing phases and elements may have used any of our builds. Put on one zero, their energies agreed within 0.13 meV per atom in nine of ten, but about one magnetic run in fifty ended in another state."}, "notes": ["The moments are spins alone, and a site's is that within a sphere whose radius is about 0.4 of its atom's shortest bond.", "The polarisation is averaged over about 0.1 eV.", "r²SCAN can choose the wrong magnetic order in a metal."], "caution": "Some of these results are doubtful; see the notes after them.", "values": {"magnetic_order": "ferromagnetic", "kind_of_order_is_decided_in_this_method": false, "net_moment_μB_per_formula_unit": 22.35, "magnetisation_T": 1.49, "site_moments_μB": {"Gd": 7.09}, "spin_polarisation_at_fermi_level_percent": 17, "list_of_orders": [{"order": "parallel spins", "energy_meV_per_magnetic_atom": 0}, {"order": "spins opposed in 13% of the Gd–Gd pairs at 3.68 Å and half at 5.15 Å", "energy_meV_per_magnetic_atom": 4.8}, {"order": "spins opposed in 1/3 of the Gd–Gd pairs at 3.68 Å and 1/3 at 5.15 Å", "energy_meV_per_magnetic_atom": 8.2}, {"order": "spins opposed in none of the Gd–Gd pairs at 3.68 Å and all at 5.15 Å", "energy_meV_per_magnetic_atom": 11.7}]}, "structure": {"cell": {"a": 8.884}, "sites": [["Gd", "12e", 0.2927, 0, 0], ["Ni", "24h", 0, 0.3348, 0.3348], ["Ga", "8c", 0.25, 0.25, 0.25]], "relaxed_in": "r²SCAN", "starting_structure": "a calculated one from the Materials Project"}, "ground_state": {"method": "r²SCAN", "program": "dft", "energy_above_hull_meV_per_atom": 0}, "notes_on_the_results": {"notes": ["By their coarse meshes of k-points, the list's energies can be several meV off.", "The magnetic order is undecided, since the lowest states are too close to rank with confidence. One of them has opposed spins and no net moment, and the values are for another.", "This is the lowest state found from 12 collinear starts. The list's distances and energies, per Gd, are from rougher runs with fewer k-points, on the structure relaxed from parallel spins. With the two compared states relaxed and with the full k-points, the best other state lies 3.2 meV per Gd higher. The list leaves out further states, from +12.9 up."]}}